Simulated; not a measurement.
{"formula": "LuCuIn", "space_group": "P-62m", "property": "optical response and colour of a metal", "method": {"name": "r²SCAN", "program": "dft", "known_error": "In our tests on 21 metals, its reflectance near 633 nm missed the measured one by 4 percentage points in the median, but by 19 to 28 in copper, TiN and AuAl₂, and in an earlier test by 38 in VN."}, "notes": ["The spectrum is that of independent particles, without local fields or spin–orbit coupling. The free electrons' damping isn't calculated, but taken as 0.1 eV. The transitions between bands are smeared by 0.1 eV, and their lifetimes, which would smooth peaks and dips, are left out.", "A reflectance is a flat surface's at normal incidence, and the colour is that of its mirror reflection in daylight. They and ε are means over polarisations. The film is free-standing and has that mean ε, and the sunlight is AM1.5G. The sphere is far smaller than the wavelength, and a value for a range is a mean over photon energy.", "r²SCAN puts the filled d bands of Cu too high, so any transitions from them begin too low, in a true metal by some tenths of an eV.", "The lowest plasmon is taken as the first energy at which ε₁ rises through zero with an ε₂ under 2, or under 5 if that zero is sharp. The strongest peak of energy loss can lie far higher. Over 8 eV ε₁ often grazes zero, so the plasmon can be many eV wide, and another zero could have counted. Its energy hasn't been tested against measurement."], "structure": {"cell": {"a": 7.372, "c": 3.789}, "sites": [["Lu", "3f", 0.4086, 0, 0], ["Cu", "1a", 0, 0, 0], ["Cu", "2d", "1/3", "2/3", 0.5], ["In", "3g", 0.7415, 0, 0.5]], "relaxed_in": "r²SCAN", "starting_structure": "a calculated one from the Open Quantum Materials Database"}, "values": {"unscreened_plasma_energy_of_free_electrons_eV": 4.14, "least_unscreened_plasma_energy_over_polarisations_eV": 2.71, "polarisation_of_plasmon_and_onset": "along c", "lowest_plasmon_eV": 13.6, "interband_onset_eV": null, "reflectance_percent": {"450 nm": 51, "550 nm": 56, "633 nm": 58, "650 nm": 59}, "permittivity_at_633_nm": {"ε1": -4.0, "ε2": 17}, "interband_ε2": {"0.5 eV": 22, "0.75 eV": 38, "1 eV": 42, "1.25 eV": 33, "1.5 eV": 29, "2 eV": 16, "3 eV": 13, "5 eV": 6.0}, "plasmonic_quality_−ε1/ε2_at_633_nm": 0.24, "colour_CIELAB": {"L*": 79, "a*": 0, "b*": 4, "C*": 4}, "sunlight_absorbed_by_an_opaque_piece_percent": 41, "daylight_through_a_10_nm_film_percent": 25, "width_of_hyperbolic_range_eV": 0.03, "absorption_of_a_small_sphere_in_water_um2_per_um3": {"400 to 700 nm": 17, "700 to 1350 nm": 4.6}, "mean_interband_ε2_from_800_to_2500_nm": 34}, "ground_state": {"method": "r²SCAN", "program": "dft", "energy_above_hull_meV_per_atom": 0, "magnetic_order": "none"}, "notes_on_the_results": {"notes": ["The free electrons' plasma energy is 4.14 eV (2.7 across c and 6.1 along c). The plasmon is given for light polarised along c, where the crystal conducts best. That polarisation's ε₁ first rises through zero at 2.45 eV, but with an ε₂ of 8.9 that is too damped to count as a plasmon. The lowest zero that is sharp, or has little loss, is the plasmon at 13.60 eV.", "Up to 8 eV, the mean ε₂ of the transitions between bands has a local peak of 49 at 0.9 eV. For light polarised along c, the ε₂ of the transitions between bands is already over 1 at 0.3 eV, the lowest energy that is looked at, so no onset is given. A clear window, in which it stays under 1 just above the plasmon, is looked for only where the plasmon lies under 5 eV.", "At 633 nm, by axis, ε is −0.18 + 18i across c and −12 + 14i along c. Depending on the polarisation, it reflects 52% across c and 68% along c, a contrast of 16 points.", "The absorption of a small sphere of it in water has no strong, clear peak between 0.5 and 5 eV, but rises to 90 μm² per μm³ by 5 eV. The sphere's plasmon needs ε₁ near −3.5 and a small ε₂.", "From 0.35 eV to 1.31 eV, ε₁ is negative for one polarisation and positive for another, and that is the widest of several such stretches. But to count as hyperbolic it has to be larger in size than ε₂ in both, and no such range is 0.05 eV wide. Within that stretch it comes nearest at 0.68 eV, where ε is 36 + 35i across c and −37 + 30i along c."]}, "run_times": {"this_property": ["r²SCAN single point with independent-particle optics (9 atoms, 432 k-points, 67 empty bands): 34 min on 16 vCPUs (AMD EPYC)."]}}